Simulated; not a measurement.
{"formula": "Sr3GeO", "space_group": "Pnma", "property": "point defect", "of": {"defect": "interstitial H"}, "method": {"name": "DD-RSH-CAM supercell at one k-point, with the atoms held where r²SCAN+rVV10 left them after a search in PBEsol, and corrected for its size", "program": "VASP 6.6.1, with our DFT code for the band gap and the permittivities, and pydefect 0.10.1 for the correction", "known_error": "Hydrogen's levels were 0.13 eV from measured ones on average in eight semiconductors."}, "notes": ["Charges from +1 to −1 were calculated, in a supercell of 60 atoms whose images lie 10.1 Å apart. There, at one mean-value k-point, away from Γ, VASP relaxed twelve defect structures with PBEsol, and then, with r²SCAN+rVV10, the best at each charge that the defect held. A relaxation stops, often at its first step in the second functional, once it is predicted to gain under 4 meV more in the first or 8 meV in the second, and that gain is counted. One that runs out of steps may have up to 50 meV left. The size correction (after Kumagai and Oba) uses a static permittivity of 25 to 28 by axis.", "Only its likeliest places were calculated, so a lower one may have been missed. Only the nearest neighbours are listed, so longer bonds may be left out.", "In our tests on nine oxides of Zn, Cd or main-group metals, DD-RSH-CAM's gap was always wider than the measured one, by 0.7 eV on average. So this gap may be too wide, and levels may lie nearer one edge or both than is given."], "caution": "Some of these results are doubtful; see the notes after them.", "values": {"host_band_gap_eV": 0.66}, "structure": {"cell": {"a": 7.109, "b": 10.06, "c": 7.109}, "sites": [["Sr", "4c", 0.0073, 0.25, 0.0575], ["Sr", "8d", 0.2234, 0.0298, 0.7231], ["Ge", "4c", 0.4804, 0.25, -0.0045], ["O", "4a", 0, 0, 0]], "relaxed_in": "r²SCAN+rVV10", "starting_structure": "a measured one from the Crystallography Open Database"}, "ground_state": {"method": "r²SCAN+rVV10", "program": "our DFT code", "energy_above_hull_meV_per_atom": 0, "magnetic_order": "none"}, "notes_on_the_results": {"notes": ["VASP then ran DD-RSH-CAM on three of the defect's structures and on the perfect cell, with the atoms held. Those are the states that were stable in r²SCAN or might become so, and the hybrid hasn't tested any other charge. The valence-band top is the perfect cell's highest level, moved by r²SCAN's step from its k-point to the true top, and the gap of 0.7 eV is DD-RSH-CAM's by our DFT code. DD-RSH-CAM's share of exact exchange falls from 100% at short range to 9% at long range, which is the inverse of the crystal's electronic permittivity, and is half way between at 0.4 Å.", "As the Fermi level rises through the gap, the defect's charge seems to go from +1 to −1. (+1/−1) isn't settled: at a charge of 0, not every starting structure settled in the search for a distortion that traps its electron. Whatever that state's energy, the charges +1 and −1 cross 0.49 eV above the valence-band top and 0.18 eV below the conduction-band bottom, so the donor level is at least that deep. The charge of −1 may not be stable at all, since the state at a charge of 0 may lie lower.", "Counting from the valence-band top, the study from r²SCAN+rVV10's energies, in HSE06's gap of 0.7 eV, has (+1/−1) at 0.41 eV. That puts (+1/−1) 0.32 eV below HSE06's conduction-band bottom.", "At a charge of +1, it has 1 Ge at 1.66 Å. At a charge of −1, it has 4 Sr at 2.23 to 2.58 Å.", "Not every starting structure settled in the search for a distortion that traps an electron at a charge of +1, so a lower state at a charge of 0 may have been missed.", "These further numbers aren't settled. By DD-RSH-CAM's own states, at +1, 0 and −1, (+1/0) lies 0.01 eV inside the conduction band.", "The remaining notes are on the crystal's structure and ground state.", "At its size, the gap in r²SCAN+rVV10 is typically 20 to 40% too narrow, by our tests, and can be under half the real one."]}, "run_times": {"this_property": ["Our DFT code, r²SCAN DFPT permittivity and Born charges with their ground state (20 atoms, 72 k-points, 576-point k-mesh for the density and further k-points of its own for the field's response): 2.1 min on 32 vCPUs (AMD EPYC).", "Our DFT code, r²SCAN DFPT permittivity and Born charges with their ground state (20 atoms, 294 k-points, further k-points of its own for the field's response): 8.3 min on 16 vCPUs (AMD EPYC).", "Our DFT code, RPA@r²SCAN dielectric matrix at one q-point with its ground state (20 atoms, 2 k-points, 2,121 empty bands, 100 eV screening cutoff): 1.9 min on 16 vCPUs (AMD EPYC).", "Our DFT code, DD-RSH-CAM single point (20 atoms, 32 k-points): 2.1 min on 32 vCPUs (AMD EPYC).", "Our DFT code, r²SCAN single point, 2 runs (20 atoms): 15 s (24 k-points) and 24 s (72 k-points) on 4 vCPUs (AMD EPYC).", "Our DFT code, r²SCAN single point with band energies (20 atoms, 54 k-points, bands at 74 k-points): 22 s on 16 vCPUs (AMD EPYC).", "Our DFT code, r²SCAN single point with band energies, 2 runs (20 atoms): 18 s (32 k-points, bands at 4 k-points) and 21 s (54 k-points, bands at 5 k-points) on 4 vCPUs (AMD EPYC).", "Our DFT code, HSE06 single point (20 atoms, 32 k-points): 92 s on 32 vCPUs (AMD EPYC).", "Our DFT code, r²SCAN DFPT Γ-point phonons, permittivity and Born charges with their ground state (20 atoms, 72 k-points): 42 min on 16 vCPUs (AMD EPYC).", "pydefect, finite-size charge corrections, 14 runs: 2 to 3 s each on 4 vCPUs (AMD EPYC), summing to 33 s.", "Its runs, timed or not, include those on the perfect crystal, and the semilocal search for the defect's structures."]}}